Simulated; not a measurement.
{"formula": "Cs4RbBr5", "space_group": "I4/mmm", "property": "electric field gradients and quadrupole couplings", "method": {"name": "r²SCAN+rVV10", "program": "dft", "known_error": "In our tests on 74 crystals, 83 quadrupole couplings of various elements lay typically 10% from the measured ones, and within 25% four times in five, though small ones can be far off."}, "notes": ["The gradients are for atoms at rest. Vzz is the tensor's principal value of largest size. A coupling is the size of eQVzz/h, for the isotope's tabulated quadrupole moment Q (Stone, IAEA, INDC(NDS)-0833, 2021). A site's number counts its element's sites in the structure's order.", "The remaining notes are on the crystal's structure and ground state.", "The gap of a halide in r²SCAN+rVV10 is typically 25 to 35% too narrow, by our tests."], "structure": {"cell": {"a": 5.064, "c": 35.738}, "sites": [["Cs", "4e", 0, 0, 0.1987], ["Cs", "4e", 0, 0, 0.4008], ["Rb", "2a", 0, 0, 0], ["Br", "2b", 0, 0, 0.5], ["Br", "4e", 0, 0, 0.0967], ["Br", "4e", 0, 0, 0.2997]], "relaxed_in": "r²SCAN+rVV10", "starting_structure": "a calculated one from the Alexandria database"}, "values": {"sites": {"Cs1": {"Vzz_1e21_V_per_m2": 0.91, "asymmetry": 0.0, "isotope": "133Cs", "quadrupole_coupling_size_MHz": 0.075, "highest_NQR_line_MHz": 0.016}, "Cs2": {"Vzz_1e21_V_per_m2": -0.179, "asymmetry": 0.0, "isotope": "133Cs", "quadrupole_coupling_size_MHz": 0.015, "highest_NQR_line_MHz": 0.003}, "Rb": {"Vzz_1e21_V_per_m2": -1.18, "asymmetry": 0.0, "isotope": "87Rb", "quadrupole_coupling_size_MHz": 3.81, "highest_NQR_line_MHz": 1.9}, "Br1": {"Vzz_1e21_V_per_m2": -2.87, "asymmetry": 0.0, "Vzz_axis": "along c (towards a neighbouring Cs)", "isotope": "79Br", "quadrupole_coupling_size_MHz": 21.4, "highest_NQR_line_MHz": 10.7}, "Br2": {"Vzz_1e21_V_per_m2": 1.25, "asymmetry": 0.0, "Vzz_axis": "along c (along its bonds to Cs and Rb)", "isotope": "79Br", "quadrupole_coupling_size_MHz": 9.3, "highest_NQR_line_MHz": 4.65}, "Br3": {"Vzz_1e21_V_per_m2": 0.2, "asymmetry": 0.0, "Vzz_axis": "along c (towards a neighbouring Cs)", "isotope": "79Br", "quadrupole_coupling_size_MHz": 1.49, "highest_NQR_line_MHz": 0.747}}}, "ground_state": {"method": "r²SCAN+rVV10", "program": "dft", "energy_above_hull_meV_per_atom": 40, "magnetic_order": "none"}, "notes_on_the_results": {"notes": ["By Löwdin's projections, Br1's p orbital along the axis of Vzz holds 1.85 electrons, and the two across it 1.90 each on average; Br2's p orbital along the axis of Vzz holds 1.85 electrons, and the two across it 1.82 each on average; Br3's p orbital along the axis of Vzz holds 1.82 electrons, and the two across it 1.81 each on average. These counts move charge from anions to cations, so they compare only between sites with like neighbours, and to about 0.03 electron. In our tests an imbalance of under 0.2 electron followed the gradient poorly."]}, "run_times": {"this_property": ["r²SCAN+rVV10 single point with electric field gradients (10 atoms, 128 k-points): 28 s on 4 vCPUs (Intel Xeon).", "r²SCAN+rVV10 single point (10 atoms, 128 k-points): 49 s on 4 vCPUs (Intel Xeon).", "Together these used 5.1 vCPU-minutes."]}}